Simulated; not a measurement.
{"material": "amorphous SiO₂/largely crystalline HfO₂ with an oxide layer of 75% In and 25% Ca", "family": "dipole layers between amorphous silica and largely crystalline hafnia", "design": {"dopant": "Ca", "codopant": "In", "share": 75}, "added_cations_1e14_per_cm2": {"Ca": 1.81, "In": 5.44}, "method": "Learned potentials made this structure. NEP89 quenched the two films, and PET-MAD relaxed them, and then, with every mass set to 25 u, melted the middle of the stack at 5000 K, held it at 3200 K for 4.5 ps, cooled it to 1400 K in 9 ps and then to 100 K, and relaxed it. r²SCAN at 500 eV (PAW, Γ point, dipole correction) then relaxed it for up to 12 steps, towards 0.12 eV/Å. Atoms tagged 0 stayed where the potentials put them, and those tagged 2 moved as one body. The undoped stacks' and crystalline oxides' values were calculated beforehand in the DFT code, with the same PAW files. A threshold shift is the vacuum step of a blank, which is the same stack with a layer of HfO₂, less this stack's.", "check_against_measurements": "This method missed its check: for six elements, differences between mean shifts were 0.32 V off, where 0.25 was allowed and predicting no change gives 0.44. That supports a large change's direction, and not its size. The other quantities are unchecked. No measured shift was compared for Ca. No measured shift was compared for In.", "limits": "There is no silicon channel, gate metal or fixed charge, and the layer was put at the interface by hand. The potentials have no explicit long-range electrostatics. PET-MAD's energies favour large dipoles more than r²SCAN's do, so it probably exaggerates differences between layers. The slab's free faces can set its gap. The melt's height is fixed by an assumed volume for each oxide, which the added thickness mostly repeats.", "note": "This is one small glass. Its step scatters from glass to glass by 0.6 to 1.2 V, depending on the layer, so only the mean of many is a prediction. A state's shares are as the DFT code divides it among the atoms, and another division would give other shares.", "zero_of_the_shifts": "The blank only adds HfO₂ to HfO₂, which should shift nothing, yet its vacuum step lies 0.26 ± 0.05 V from that of the stack with no layer, for an unknown cause. So the zero of these shifts is unsure by about that much, and those from the blank were mostly more negative than the measured ones.", "threshold_shift_of_all_cells_V": {"mean": -0.485, "standard_error": 0.079, "cells": 127, "mean_from_the_stack_with_no_layer": -0.219}, "r2SCAN": {"vacuum_step_hafnia_less_silica_eV": -1.686, "slab_gap_eV": 2.684, "highest_filled_state_shares": {"O": 0.95, "Si": 0.04, "Hf": 0.0, "In": 0.01, "Ca": 0.0}, "lowest_empty_state_shares": {"O": 0.52, "Si": 0.04, "Hf": 0.03, "In": 0.4, "Ca": 0.01}, "threshold_shift_V": 0.026, "largest_force_left_eV_per_angstrom": 0.101, "dopants": {"Ca": {"effective_coordination_number": 4.56, "oxygen_bond_angstrom": 2.308, "share_of_its_oxygens_on_Si": 0.7, "share_of_its_oxygens_on_Hf": 0.4}, "In": {"effective_coordination_number": 4.44, "oxygen_bond_angstrom": 2.111, "share_of_its_oxygens_on_Si": 0.5, "share_of_its_oxygens_on_Hf": 0.5}}, "Si_O_Si_bridges": 42, "oxygens_on_one_Si": 12, "O_O_bonds": 0}, "structure_from_the_learned_potentials": {"cell_angstrom": [10.5, 10.5, 29.0], "elements": "O O O O O O Si O O O O Si O Si O O O O O O Si Si O O O Si O O Si Si O O Si O O O Si Si O O O Si O Si O Si O O O O O Si Si Si O O Si Si O Si O Si O Si O O O Si O O O Si O Hf Hf O O Hf O Hf Hf O O Hf O O Hf O O O O O Hf Hf Hf O O O O O O Hf O Hf O O O Hf O Hf O Hf Hf Hf O O Hf O O O O O O Hf O O O O O O O O Hf O O O Hf Hf O O Hf Hf O O In O In O Ca Ca O O O In In In O In O O O O O", "tags": "0111001010010010101010111001010000101100101101000110011100100100110111011222112211222222211111112221222212221112211111212111122211211221212221111111111111111111111", "positions_angstrom": [[5.513, 0.102, 5.655], [9.52, 0.437, 9.718], [8.545, 6.445, 14.856], [6.111, 7.254, 10.657], [1.048, 9.253, 6.418], [4.401, 6.578, 8.543], [4.412, 3.768, 9.847], [0.268, 1.223, 5.614], [3.768, 8.175, 10.524], [9.171, 1.807, 7.6], [7.974, 6.078, 5.486], [6.217, 1.524, 11.274], [6.774, 4.021, 6.464], [9.333, 6.546, 8.227], [8.487, 10.057, 12.221], [2.059, 8.61, 8.732], [9.651, 7.328, 12.448], [5.366, 3.629, 8.546], [9.396, 6.533, 9.858], [2.837, 3.448, 9.105], [5.06, 7.689, 9.535], [8.251, 4.642, 6.264], [4.355, 5.02, 10.82], [10.425, 5.004, 11.838], [10.407, 1.98, 17.687], [6.03, 10.327, 8.669], [4.247, 4.987, 6.501], [6.397, 0.313, 10.171], [10.263, 1.562, 8.752], [2.157, 8.339, 10.323], [8.074, 7.434, 7.673], [4.642, 2.486, 6.246], [9.298, 1.867, 5.98], [9.106, 3.44, 5.542], [10.464, 1.184, 11.983], [2.879, 0.58, 6.154], [8.423, 10.083, 13.871], [1.305, 4.46, 12.759], [4.71, 0.629, 8.128], [7.489, 8.835, 5.559], [2.047, 0.498, 13.376], [4.408, 0.924, 6.538], [1.3, 7.009, 10.768], [1.521, 0.472, 11.9], [7.22, 0.104, 7.615], [9.658, 7.401, 14.084], [5.75, 8.758, 8.432], [9.016, 5.047, 7.653], [2.831, 7.26, 6.598], [2.243, 1.275, 10.678], [1.484, 9.458, 11.288], [1.318, 0.357, 6.534], [1.547, 7.996, 7.325], [1.856, 2.785, 10.21], [0.341, 3.533, 13.776], [1.958, 3.543, 11.623], [7.268, 7.373, 6.239], [4.265, 6.544, 6.921], [6.97, 9.611, 14.393], [5.257, 3.793, 6.933], [1.049, 0.831, 8.071], [5.418, 9.127, 14.738], [5.643, 7.14, 6.279], [7.098, 10.354, 6.003], [5.127, 2.56, 10.729], [4.589, 8.28, 13.623], [0.276, 7.023, 7.607], [9.088, 0.68, 11.238], [5.907, 3.61, 16.076], [0.314, 2.81, 9.62], [8.124, 0.929, 5.342], [10.308, 6.534, 11.193], [2.082, 1.866, 19.431], [0.374, 1.827, 23.228], [0.375, 7.082, 23.226], [5.627, 2.98, 23.649], [9.103, 1.964, 19.833], [8.998, 3.356, 18.291], [9.128, 8.232, 23.65], [9.126, 9.667, 22.122], [0.319, 0.83, 19.485], [9.102, 9.923, 20.019], [2.12, 8.23, 23.652], [7.374, 7.083, 23.231], [7.374, 0.578, 21.641], [3.874, 0.578, 21.639], [2.125, 4.416, 22.129], [5.625, 8.231, 23.658], [9.125, 5.789, 23.599], [7.371, 2.175, 17.931], [0.056, 7.253, 17.724], [2.256, 8.949, 16.081], [5.799, 8.717, 18.07], [3.817, 5.771, 19.536], [7.341, 0.829, 19.534], [5.375, 7.113, 19.245], [7.378, 3.304, 21.834], [3.875, 5.829, 21.644], [0.378, 5.82, 21.646], [9.171, 7.18, 19.873], [0.376, 3.295, 21.837], [3.874, 7.08, 23.23], [5.622, 0.54, 23.596], [2.124, 9.665, 22.121], [2.28, 7.085, 19.058], [0.375, 8.544, 21.828], [2.127, 5.787, 23.6], [5.626, 4.42, 22.125], [0.528, 6.864, 14.776], [3.91, 0.736, 19.454], [5.631, 4.654, 19.941], [5.624, 9.668, 22.127], [9.128, 4.418, 22.128], [7.331, 6.068, 19.486], [5.44, 8.272, 16.137], [9.183, 4.681, 19.9], [5.61, 3.332, 18.124], [3.884, 9.641, 18.124], [2.123, 2.977, 23.657], [5.693, 9.897, 19.934], [3.875, 3.303, 21.84], [1.877, 2.094, 15.888], [2.066, 4.751, 20.068], [9.094, 8.613, 18.461], [7.378, 4.761, 17.996], [9.124, 0.537, 23.594], [3.876, 8.551, 21.841], [0.374, 0.571, 21.643], [0.521, 4.604, 17.897], [9.117, 3.882, 16.115], [7.374, 5.83, 21.646], [4.112, 1.933, 17.759], [1.99, 8.812, 18.068], [9.125, 2.979, 23.654], [5.623, 5.789, 23.599], [7.48, 3.722, 13.694], [7.375, 1.834, 23.224], [0.423, 5.957, 19.494], [7.374, 8.552, 21.84], [2.123, 0.535, 23.593], [3.874, 1.83, 23.225], [6.96, 4.967, 15.089], [2.054, 9.894, 19.935], [7.503, 7.441, 17.964], [10.332, 2.19, 15.543], [8.038, 2.005, 11.269], [2.242, 3.106, 17.752], [5.56, 5.756, 14.044], [2.899, 7.156, 14.718], [6.372, 1.726, 14.829], [0.254, 9.857, 18.037], [4.761, 0.086, 15.12], [5.61, 1.936, 19.747], [9.106, 3.269, 12.653], [2.754, 0.316, 15.284], [5.049, 6.432, 12.206], [2.322, 5.482, 13.364], [10.172, 5.709, 16.268], [6.032, 1.174, 12.771], [7.463, 9.945, 17.994], [3.829, 4.578, 17.937], [8.811, 1.082, 14.461], [9.471, 8.979, 14.435]]}, "structure_after_r2SCAN": {"cell_angstrom": [10.5, 10.5, 29.0], "elements": "O O O O O O Si O O O O Si O Si O O O O O O Si Si O O O Si O O Si Si O O Si O O O Si Si O O O Si O Si O Si O O O O O Si Si Si O O Si Si O Si O Si O Si O O O Si O O O Si O Hf Hf O O Hf O Hf Hf O O Hf O O Hf O O O O O Hf Hf Hf O O O O O O Hf O Hf O O O Hf O Hf O Hf Hf Hf O O Hf O O O O O O Hf O O O O O O O O Hf O O O Hf Hf O O Hf Hf O O In O In O Ca Ca O O O In In In O In O O O O O", "tags": "0111001010010010101010111001010000101100101101000110011100100100110111011222112211222222211111112221222212221112211111212111122211211221212221111111111111111111111", "positions_angstrom": [[5.513, 0.102, 5.655], [9.536, 0.471, 9.742], [8.389, 6.351, 14.534], [6.15, 7.18, 10.605], [1.048, 9.253, 6.418], [4.401, 6.578, 8.543], [4.401, 3.74, 9.841], [0.268, 1.223, 5.614], [3.807, 8.158, 10.49], [9.171, 1.807, 7.6], [7.974, 6.078, 5.486], [6.22, 1.493, 11.252], [6.774, 4.021, 6.464], [9.333, 6.546, 8.227], [8.391, 10.003, 12.096], [2.059, 8.61, 8.732], [9.61, 7.418, 12.28], [5.366, 3.629, 8.546], [9.383, 6.556, 9.83], [2.837, 3.448, 9.105], [5.098, 7.675, 9.513], [8.251, 4.642, 6.264], [4.29, 4.993, 10.807], [10.38, 5.044, 11.741], [9.997, 1.939, 17.325], [6.03, 10.327, 8.669], [4.247, 4.987, 6.501], [6.415, 0.311, 10.144], [10.263, 1.562, 8.752], [2.201, 8.324, 10.309], [8.074, 7.434, 7.673], [4.642, 2.486, 6.246], [9.298, 1.867, 5.98], [9.106, 3.44, 5.542], [10.486, 1.043, 12.06], [2.879, 0.58, 6.154], [8.146, 9.936, 13.712], [1.179, 4.374, 12.724], [4.71, 0.629, 8.128], [7.489, 8.835, 5.559], [2.289, 0.578, 13.218], [4.408, 0.924, 6.538], [1.351, 6.976, 10.734], [1.559, 0.446, 11.844], [7.22, 0.104, 7.615], [9.519, 7.398, 13.904], [5.75, 8.758, 8.432], [9.016, 5.047, 7.653], [2.831, 7.26, 6.598], [2.177, 1.239, 10.557], [1.52, 9.413, 11.281], [1.318, 0.357, 6.534], [1.547, 7.996, 7.325], [1.823, 2.77, 10.169], [0.038, 3.566, 13.653], [1.862, 3.459, 11.617], [7.268, 7.373, 6.239], [4.265, 6.544, 6.921], [6.752, 9.232, 14.12], [5.257, 3.793, 6.933], [1.049, 0.831, 8.071], [5.154, 9.012, 14.427], [5.643, 7.14, 6.279], [7.098, 10.354, 6.003], [5.138, 2.557, 10.744], [4.304, 8.278, 13.26], [0.276, 7.023, 7.607], [9.106, 0.681, 11.271], [5.427, 3.519, 15.672], [0.285, 2.845, 9.582], [8.124, 0.929, 5.342], [10.336, 6.58, 11.116], [1.63, 1.746, 19.018], [-0.115, 1.717, 22.742], [-0.115, 6.972, 22.741], [5.138, 2.87, 23.164], [8.592, 1.862, 19.378], [8.51, 3.253, 17.836], [8.639, 8.121, 23.165], [8.636, 9.557, 21.637], [-0.17, 0.726, 19.03], [8.615, 9.815, 19.527], [1.63, 8.119, 23.167], [6.885, 6.973, 22.746], [6.884, 0.468, 21.156], [3.384, 0.467, 21.154], [1.635, 4.306, 21.644], [5.136, 8.121, 23.173], [8.636, 5.679, 23.114], [6.882, 2.091, 17.455], [-0.342, 7.197, 17.312], [1.905, 8.968, 15.694], [5.313, 8.626, 17.654], [3.353, 5.691, 19.078], [6.855, 0.728, 19.059], [4.919, 7.013, 18.819], [6.888, 3.194, 21.349], [3.385, 5.719, 21.159], [-0.112, 5.71, 21.161], [8.687, 7.095, 19.385], [-0.113, 3.184, 21.352], [3.384, 6.97, 22.745], [5.132, 0.43, 23.111], [1.634, 9.554, 21.636], [1.846, 6.983, 18.597], [-0.115, 8.434, 21.342], [1.638, 5.677, 23.115], [5.137, 4.31, 21.64], [0.387, 6.817, 14.549], [3.42, 0.614, 19.004], [5.186, 4.543, 19.437], [5.135, 9.558, 21.642], [8.639, 4.308, 21.643], [6.869, 5.977, 18.992], [4.897, 8.073, 15.767], [8.676, 4.598, 19.402], [5.092, 3.226, 17.664], [3.405, 9.531, 17.719], [1.633, 2.866, 23.172], [5.225, 9.795, 19.484], [3.386, 3.192, 21.355], [1.496, 2.041, 15.574], [1.598, 4.641, 19.586], [8.62, 8.522, 17.954], [6.921, 4.732, 17.407], [8.634, 0.427, 23.109], [3.386, 8.441, 21.356], [-0.116, 0.46, 21.158], [0.102, 4.526, 17.487], [8.712, 3.725, 15.732], [6.884, 5.72, 21.161], [3.633, 1.777, 17.252], [1.454, 8.71, 17.595], [8.636, 2.869, 23.169], [5.133, 5.679, 23.114], [7.142, 3.822, 13.436], [6.886, 1.724, 22.738], [-0.037, 5.9, 19.036], [6.884, 8.441, 21.355], [1.634, 0.425, 23.108], [3.384, 1.72, 22.74], [6.668, 4.923, 15.004], [1.534, 9.775, 19.455], [7.018, 7.36, 17.494], [9.993, 2.008, 15.181], [8.035, 2.007, 11.275], [1.755, 3.056, 17.404], [5.345, 5.887, 14.023], [2.819, 7.094, 14.579], [6.204, 1.657, 14.732], [-0.249, 9.809, 17.536], [4.67, -0.015, 14.956], [5.11, 1.827, 19.268], [8.814, 3.638, 12.431], [2.684, 0.378, 15.212], [4.956, 6.454, 12.118], [2.209, 5.305, 13.428], [9.951, 5.48, 15.782], [6.036, 1.006, 12.705], [6.963, 9.863, 17.509], [3.358, 4.487, 17.48], [8.425, 0.893, 14.405], [9.259, 8.926, 14.354]]}, "run_times": ["melt and quench of 2 cells with the learned potential PET-MAD, 64 runs (163 atoms): 2,152 to 5,158 s each on 4 vCPUs (AMD EPYC, Intel Xeon).", "r²SCAN relaxation, 127 runs (163 atoms): 127 to 1,056 s each on 16 vCPUs (AMD EPYC, Intel Xeon).", "HSE06 single point, 4 runs (163 atoms): 449 to 488 s each on 16 vCPUs (AMD EPYC)."]}